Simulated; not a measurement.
{"property": "binding energies and charge levels of a defect pair", "host": "orthorhombic Si₂N₂O", "formula": "Si2N2O", "space_group": "Cmc2_1", "defect": "N on a site of O next to N on a site of O", "symbol": "N_O–N_O", "method": "The defects' values and the gaps are calculated by DFT, and not measured. The main ones are the hybrid HSE06's, with PBE0's and r²SCAN's beside them where those were obtained. The program is the DFT code, a plane-wave PAW code, at 420 eV, with one mean-value k-point in each supercell. In every functional the cell is held at r²SCAN's lattice, and the host's sites and the distances between them are r²SCAN's. At each charge r²SCAN relaxed many starts in the small cell (sites, bonds made or broken, spins and random moves), and the best of those in the main cell. HSE06 then relaxed the best few at the charges that might be stable, with further starts where a carrier might settle on one atom. PBE0, whose gap is wider, relaxed HSE06's lowest states again. Charged cells have Kumagai and Oba's correction (Phys. Rev. B 89, 195205), by our own code, with the static permittivity. Band edges are the perfect crystal's in the same functional, a hybrid's from a coarse mesh plus r²SCAN's change to a fine one, and they aren't shifted to the measured gap. As a check of the size, r²SCAN's lowest structures were relaxed again in the large cell. There is no spin–orbit coupling, dispersion term or vibrational energy. Each run's spin is collinear and fixed. Open shells with no net spin were tried only on dangling bonds in a covalent crystal, or where some moments had turned over by themselves. Holes on separate anions were mostly tried only with parallel spins, so their net spin is undecided.", "known_error": "Against 60 measured levels of pairs, most of them in Si and none a deep one in an oxide, this method's HSE06 missed by 0.09 eV on average and by at most 0.42, so close levels or spins may be in the wrong order, and 14 of the 60 came out metastable or at or beyond a band's edge. Against 18 measured binding energies HSE06 missed by 0.21 eV on average and by at most 0.74, nearly always binding too strongly. Other functionals' values weren't checked against measurements. Levels in wide-gap oxides and nitrides are probably less sure, since they move with the share of exact exchange. The large cell moved about 95% of r²SCAN's levels and bindings by 0.09 eV or less, though it tends to move a layered host's further. Searching 61 defects again, with three times the random moves, found a lower state in HSE06 for 5 of them, by 0.2 to 0.5 eV, and at 7 of 183 stable charges.", "definitions": "The two parts are nearest neighbours of their kinds of site, and an interstitial lies beside its partner or on an atom beside it. A binding energy is the separate parts' energy less the pair's, so it's positive where they attract. At a fixed charge the parts share it in the cheapest way that their counted states allow, which may leave a hole (h⁺) or an electron (e⁻) to the crystal. At a given Fermi level each has its own stable charge, and electrons come and go at that level. A neutral defect is the lowest of its neutral state and its charged ones with their carriers given to the crystal, at the band's edge or self-trapped. Each charge has the lowest sites, shape and spin that were found for it, so a level may join states on unlike sites. Levels are thermodynamic. Stable charges, structures and unlabelled values are HSE06's. A level at or just beyond an edge is of a localised state, and may lie inside the real gap, above all where HSE06's is too narrow. Another functional's values are for the same charges, from its own valence band, and may lie outside its own gap. They're left out where no such state was obtained in it, or its lowest isn't counted. A state isn't counted if a carrier has over 30% of its weight spread on the far half of the atoms, so shallow, hydrogen-like levels are missing, and such a donor or acceptor shows as charged across the gap. Nor is one in which the host breaks down at an extreme charge, by joining its anions with more holes than the parts bring or by further atoms leaving their sites, though most that have a milder charge's shape do count, as do most pairs with v_O at +2. Such states weren't searched in full. A state's energy is its cell's less the perfect cell's, with its electrons exchanged at the valence band's top and no reservoir for its atoms. Its nearest atoms are in Å from its middle. An atom's moment is the spin in its share of the cell, which can be a neighbour's dangling bond's. A small v is a vacancy.", "notes_with_values_in_HSE06_unless_they_name_another_method": [], "band_gap_eV": {"HSE06": 6.61, "PBE0": 7.36, "r2SCAN": 5.61}, "binding_energies": {"at_fixed_charge": [{"reaction": "N_O(+1) + N_O(+1) → N_O–N_O(+2)", "binding_eV": {"HSE06": 2.13, "PBE0": 2.14, "r2SCAN": 1.33, "r2SCAN_in_the_large_cell": 1.37}}, {"reaction": "N_O(0) + N_O(+1) → N_O–N_O(+1)", "binding_eV": {"HSE06": 2.18, "PBE0": 2.19, "r2SCAN": 1.57, "r2SCAN_in_the_large_cell": 1.6}}, {"reaction": "N_O(0) + N_O(0) → N_O–N_O(0)", "binding_eV": {"HSE06": 0.68, "PBE0": 0.67, "r2SCAN": 0.27, "r2SCAN_in_the_large_cell": 0.29}}, {"reaction": "N_O(-1) + N_O(-1) → N_O–N_O(-2)", "binding_eV": {"HSE06": -0.52, "PBE0": -0.52, "r2SCAN": -0.53, "r2SCAN_in_the_large_cell": -0.5}}], "by_fermi_level_in_HSE06": [{"fermi_level": "the valence band's top", "reaction": "N_O(+1) + N_O(+1) → N_O–N_O(+2)", "binding_eV": {"HSE06": 2.13}}, {"fermi_level": "mid-gap", "reaction": "N_O(-1) + N_O(-1) → N_O–N_O(-2)", "binding_eV": {"HSE06": -0.52}}, {"fermi_level": "the conduction band's bottom", "reaction": "N_O(-1) + N_O(-1) → N_O–N_O(-2)", "binding_eV": {"HSE06": -0.52}}], "between_neutral_defects_in_HSE06": {"binding_eV": {"HSE06": 0.68}, "with_their_carriers_in_the_crystal": []}}, "stable_charges_in_HSE06": [2, 1, 0, -2], "charge_transition_levels": [{"transition": "(+2/+1)", "above_valence_band_eV": {"HSE06": 0.24, "PBE0": 0.62, "r2SCAN": -0.4, "r2SCAN_in_the_large_cell": -0.39}, "below_conduction_band_in_HSE06_eV": 6.37}, {"transition": "(+1/0)", "above_valence_band_eV": {"HSE06": 1.8, "PBE0": 2.18, "r2SCAN": 1.13, "r2SCAN_in_the_large_cell": 1.14}, "below_conduction_band_in_HSE06_eV": 4.81}, {"transition": "(0/-2)", "above_valence_band_eV": {"HSE06": 2.72, "PBE0": 3.11, "r2SCAN": 1.89, "r2SCAN_in_the_large_cell": 1.89}, "below_conduction_band_in_HSE06_eV": 3.89}], "levels_of_metastable_charges_between": [{"transition": "(0/-1)", "above_valence_band_eV": {"HSE06": 2.75, "PBE0": 3.14, "r2SCAN": 1.71, "r2SCAN_in_the_large_cell": 1.73}, "below_conduction_band_in_HSE06_eV": 3.85}, {"transition": "(-1/-2)", "above_valence_band_eV": {"HSE06": 2.69, "PBE0": 3.08, "r2SCAN": 2.08, "r2SCAN_in_the_large_cell": 2.06}, "below_conduction_band_in_HSE06_eV": 3.92}], "parts_alone": {"N_O": {"stable_charges_in_HSE06": [1, 0, -1], "charge_transition_levels": [{"transition": "(+1/0)", "above_valence_band_eV": {"HSE06": 0.29, "PBE0": 0.67, "r2SCAN": -0.16, "r2SCAN_in_the_large_cell": -0.16}, "below_conduction_band_in_HSE06_eV": 6.32}, {"transition": "(0/-1)", "above_valence_band_eV": {"HSE06": 2.12, "PBE0": 2.51, "r2SCAN": 1.49, "r2SCAN_in_the_large_cell": 1.5}, "below_conduction_band_in_HSE06_eV": 4.48}]}}, "states": [{"method": "HSE06", "charge": 2, "stable_for_fermi_levels_eV": [0.0, 0.24], "net_spin_μB": 0, "structure": "One N lies between the sites, with 1 N at 1.24 Å and 2 Si at 1.97 to 1.98 Å. One N lies 0.93 Å from a 2-fold site of O, with 1 N at 1.24 Å and 2 Si at 1.97 Å. A 2-fold site of O is empty, 1.23 Å from the N and 2.47 Å from the N. Those two atoms are 1.24 Å apart.", "energy_eV": {"HSE06": 369.515}, "of_which_Kumagai_Oba_correction_eV": 1.081, "nearest_atoms": ["N 0.00 -0.02 0.02", "N 0.00 -0.76 -0.98", "Si 1.83 0.35 0.64", "Si -1.84 0.35 0.64", "Si -1.79 -1.14 -1.70", "Si 1.80 -1.14 -1.70"]}, {"method": "HSE06", "charge": 1, "stable_for_fermi_levels_eV": [0.24, 1.8], "net_spin_μB": 1, "structure": "One N lies between the sites, with 1 N at 1.37 Å and 2 Si at 1.84 Å. One N lies 0.90 Å from a 2-fold site of O, with 1 N at 1.37 Å and 2 Si at 1.84 to 1.85 Å. A 2-fold site of O is empty, 1.13 Å from the N and 2.50 Å from the N. Those two atoms are 1.37 Å apart. Its largest moments, in μB, are 0.50 on N and 0.40 on N.", "energy_eV": {"HSE06": 369.751}, "of_which_Kumagai_Oba_correction_eV": 0.276, "nearest_atoms": ["N 0.00 0.06 0.05", "N 0.00 -0.80 -1.01", "Si 1.73 0.33 0.62", "Si -1.73 0.33 0.62", "Si -1.68 -1.16 -1.67", "Si 1.69 -1.16 -1.67"]}, {"method": "HSE06", "charge": 0, "stable_for_fermi_levels_eV": [1.8, 2.72], "net_spin_μB": 0, "structure": "One N lies between the sites, with 1 N at 1.54 Å and 2 Si at 1.74 Å. One N lies 0.87 Å from a 2-fold site of O, with 1 N at 1.54 Å and 2 Si at 1.76 Å. A 2-fold site of O is empty, 1.02 Å from the N and 2.54 Å from the N. Those two atoms are 1.54 Å apart.", "energy_eV": {"HSE06": 371.547}, "of_which_Kumagai_Oba_correction_eV": 0, "nearest_atoms": ["N 0.00 0.19 0.07", "N 0.00 -0.87 -1.04", "Si 1.65 0.29 0.61", "Si -1.65 0.29 0.62", "Si -1.61 -1.20 -1.64", "Si 1.61 -1.20 -1.65"], "next_state_found": {"method": "HSE06", "higher_by_eV": {"HSE06": 0.66}, "net_spin_μB": 2, "structure": "One N lies on a 2-fold site of O, with 2 Si at 1.69 Å. One N lies on a 2-fold site of O, with 2 Si at 1.70 Å. Those two atoms are 3.18 Å apart. Its largest moments, in μB, are 0.83 on N and 0.82 on N."}}, {"method": "HSE06", "charge": -1, "stable_for_fermi_levels_eV": null, "net_spin_μB": 1, "structure": "One N lies on a 2-fold site of O, with 2 Si at 1.70 Å. One N lies on a 2-fold site of O, with 2 Si at 1.62 Å. Those two atoms are 4.02 Å apart. Its largest moments, in μB, are 0.82 on N.", "energy_eV": {"HSE06": 374.301}, "of_which_Kumagai_Oba_correction_eV": 0.259}, {"method": "HSE06", "charge": -2, "stable_for_fermi_levels_eV": [2.72, 6.61], "net_spin_μB": 0, "structure": "One N lies on a 2-fold site of O, with 2 Si at 1.61 Å. One N lies on a 2-fold site of O, with 2 Si at 1.61 Å. Those two atoms are 3.88 Å apart.", "energy_eV": {"HSE06": 376.988}, "of_which_Kumagai_Oba_correction_eV": 1.051, "nearest_atoms": ["N 0.00 -1.49 1.24", "N 0.00 1.49 -1.24", "Si -1.53 1.88 -1.56", "Si 1.53 1.88 -1.56", "Si -1.53 -1.87 0.87", "Si 1.52 -1.87 0.87"], "next_state_found": {"method": "HSE06", "higher_by_eV": {"HSE06": 0.13}, "net_spin_μB": 0, "structure": "One N lies on a 2-fold site of O, with 2 Si at 1.62 Å. One N lies on a 2-fold site of O, with 2 Si at 1.62 Å. Those two atoms are 3.60 Å apart."}}], "search": {"charges_tried": [-4, -3, -2, -1, 0, 1, 2], "r2SCAN_relaxations_in_the_small_cell": 412, "r2SCAN_relaxations_in_the_main_cell": 38, "HSE06_relaxations": 18}, "host_crystal": {"lattice": "relaxed in r²SCAN", "primitive_cell_Å": ["0.0000 0.0000 4.8561", "4.4422 2.7507 0.0000", "-4.4422 2.7507 0.0000"], "atoms_Å": ["Si -2.8714 3.5795 4.8557", "Si 2.8714 1.9219 2.4276", "Si 2.8714 3.5795 4.8557", "Si -2.8714 1.9219 2.4276", "O 0.0000 1.1598 0.2482", "O 0.0000 4.3416 2.6763", "N -2.5025 3.4336 3.1812", "N 2.5025 2.0679 0.7531", "N 2.5025 3.4336 3.1812", "N -2.5025 2.0679 0.7531"], "static_permittivity_in_r2SCAN_xx_yy_zz": [5.3, 6.1, 6.4], "supercells": {"small": {"atoms": 80, "nearest_image_Å": 10.4}, "main": {"atoms": 160, "nearest_image_Å": 13.5, "matrix": [[-2, 2, 1], [-2, -2, -1], [0, -2, 1]], "k_point": [0.23, 0.27, -0.25]}, "large": {"atoms": 320, "nearest_image_Å": 17.2}}}, "run_times": ["search of many r²SCAN relaxations, four at a time, in the small cell, 8 runs (80 atoms): 439 to 1,705 s each on 16 vCPUs (AMD EPYC, Intel Xeon).", "r²SCAN relaxation, in the main cell, 39 runs: 28 to 303 s each on 8 vCPUs (AMD EPYC, Intel Xeon).", "HSE06 band edges, in the primitive cell (10 atoms): 25 s on 32 vCPUs (AMD EPYC).", "r²SCAN band edges, in the primitive cell, 2 runs (10 atoms): 5 to 22 s each on 32 vCPUs (AMD EPYC).", "HSE06 relaxation, in the main cell, 19 runs: 5 to 19 s each on one H100.", "r²SCAN relaxation, in the large cell, 6 runs: 4 to 9 s each on one H100.", "PBE0 relaxation, in the main cell, 6 runs: 5 to 8 s each on one H100.", "PBE0 band edges, in the primitive cell (10 atoms): 18 s on 32 vCPUs (AMD EPYC)."]}